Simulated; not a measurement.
{"formula": "NbPd6In", "space_group": "P4/mmm", "property": "optical response and colour of a metal", "method": {"name": "r²SCAN", "program": "dft", "known_error": "In our tests on 21 metals, its reflectance near 633 nm missed the measured one by 4 percentage points in the median, but by 19 to 28 in copper, TiN and AuAl₂, and in an earlier test by 38 in VN."}, "notes": ["The spectrum is that of independent particles, without local fields or spin–orbit coupling. The free electrons' damping isn't calculated, but taken as 0.1 eV. The transitions between bands are smeared by 0.1 eV, and their lifetimes, which would smooth peaks and dips, are left out.", "A reflectance is a flat surface's at normal incidence, and the colour is that of its mirror reflection in daylight. They and ε are means over polarisations. The film is free-standing and has that mean ε, and the sunlight is AM1.5G. The sphere is far smaller than the wavelength, and a value for a range is a mean over photon energy. The dip is the lowest clear local minimum from 390 to 750 nm, and its place is only rough.", "The lowest plasmon is taken as the first energy at which ε₁ rises through zero with an ε₂ under 2, or under 5 if that zero is sharp."], "structure": {"cell": {"a": 3.962, "c": 7.949}, "sites": [["Nb", "1a", 0, 0, 0], ["Pd", "1c", 0.5, 0.5, 0], ["Pd", "1d", 0.5, 0.5, 0.5], ["Pd", "4i", 0, 0.5, 0.2392], ["In", "1b", 0, 0, 0.5]], "relaxed_in": "r²SCAN", "starting_structure": "a calculated one from the Open Quantum Materials Database"}, "values": {"unscreened_plasma_energy_of_free_electrons_eV": 2.39, "polarisation_of_plasmon_and_onset": "none, as they are those of the mean ε", "lowest_plasmon_eV": null, "interband_onset_eV": null, "reflectance_percent": {"450 nm": 64, "550 nm": 68, "633 nm": 62, "650 nm": 61}, "permittivity_at_633_nm": {"ε1": 7.9, "ε2": 41}, "dip_in_reflectance": {"wavelength_nm": 690, "reflectance_percent": 60}, "interband_ε2": {"0.5 eV": 16, "0.75 eV": 37, "1 eV": 55, "1.25 eV": 47, "1.5 eV": 51, "2 eV": 42, "3 eV": 18, "5 eV": 6.9}, "colour_CIELAB": {"L*": 85, "a*": -3, "b*": 3, "C*": 4}, "sunlight_absorbed_by_an_opaque_piece_percent": 37, "daylight_through_a_10_nm_film_percent": 10, "width_of_hyperbolic_range_eV": 0.0, "absorption_of_a_small_sphere_in_water_um2_per_um3": {"400 to 700 nm": 9.6, "700 to 1350 nm": 2.5}, "mean_interband_ε2_from_800_to_2500_nm": 43}, "ground_state": {"method": "r²SCAN", "program": "dft", "energy_above_hull_meV_per_atom": 0, "magnetic_order": "none"}, "notes_on_the_results": {"notes": ["The DFT code found the electrons' ground state again for the spectrum, with its own PAW datasets, at the structure that an earlier build had relaxed. The spectrum's ε₁ includes, at each photon energy, the part from the empty bands above those that are summed, and from the atoms' cores where their datasets allow that.", "The mean ε₁ first rises through zero at 0.31 eV, but with an ε₂ of 36 that is too damped to count as a plasmon. The mean ε has no plasmon up to 24 eV.", "Up to 8 eV, the mean ε₂ of the transitions between bands has a local peak of 58 at 1.0 eV. It is already over 1 at 0.3 eV, the lowest energy that is looked at, so no onset is given.", "At 633 nm, depending on the polarisation, it reflects 64% across c and 59% along c, a contrast of 5 points.", "The absorption of a small sphere of it in water has no strong, clear peak between 0.5 and 5 eV, but rises to 79 μm² per μm³ by 5 eV. The sphere's plasmon needs ε₁ near −3.5 and a small ε₂.", "From 2.03 eV to 2.16 eV, ε₁ is negative for one polarisation and positive for another. But to count as hyperbolic it has to be larger in size than ε₂ in both, and no such range is 0.05 eV wide. Within that stretch it comes nearest at 2.11 eV, where ε is −6.8 + 42i across c and 8.0 + 49i along c."]}, "run_times": {"this_property": ["r²SCAN single point with independent-particle optics (8 atoms, 486 k-points, 76 empty bands, k·p interpolation between the k-points): 67 s on 16 vCPUs (Intel Xeon)."]}}